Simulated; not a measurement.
{"formula": "Ti2MnIr2AuGa2", "space_group": "Pmm2", "property": "altermagnetism and spin splitting", "method": {"name": "r²SCAN", "program": "dft", "known_error": "Its classing of a given order agreed with a second analysis for all 137 antiferromagnets in our tests, so it is as sure as the calculated order and structure."}, "notes": ["The values leave out spin–orbit coupling.", "The remaining notes are on the crystal's structure and ground state.", "r²SCAN can give a metal moments that are too large, or that the real one lacks, and can choose the wrong order."], "structure": {"cell": {"a": 3.867, "b": 4.108, "c": 7.446}, "sites": [["Ti", "1a", 0, 0, 0], ["Ti", "1d", 0.5, 0.5, 0.492], ["Mn", "1b", 0, 0.5, 0.2498], ["Ir", "1b", 0, 0.5, 0.7698], ["Ir", "1c", 0.5, 0, 0.2302], ["Au", "1c", 0.5, 0, 0.7313], ["Ga", "1a", 0, 0, 0.4746], ["Ga", "1d", 0.5, 0.5, 0.0088]], "relaxed_in": "r²SCAN", "starting_structure": "a calculated one from the Open Quantum Materials Database"}, "values": {"is_altermagnet": false, "largest_spin_moment_within_a_sphere_μB": 3.15}, "ground_state": {"method": "r²SCAN", "program": "dft", "energy_above_hull_meV_per_atom": 150, "magnetic_order": "antiferromagnetic"}, "notes_on_the_results": {"notes": ["In the calculated order, spins are parallel out to 3.87 Å, and opposed in all of the Mn–Mn pairs at 4.11 Å and in all at 5.64 Å. The real crystal's pattern can be another.", "It isn't an altermagnet, since a translation takes one spin's atoms to the other's, which makes the two spins' bands the same at every k-point. None of the orders that were searched is one.", "The remaining notes are on the crystal's structure and ground state.", "The crystal's relaxation began in space group P-4m2 with 8 atoms in the primitive cell, and didn't keep that symmetry."]}}